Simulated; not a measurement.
{"series": "Grain boundaries in Ag (fcc): twist on (111)", "what_changes": "the twist angle", "about": "These values are gathered from the members' own records, and the series may have further members that aren't given here. A pair of members is compared in the methods that have both. The methods disagree on it if two put it in opposite orders, each by more than any stated margin, and it's otherwise too close to tell if one is within that margin. Signs are counted likewise. A percentage is null where the mean size is within the margin. Agreement between methods doesn't show that they're right.", "quantities": [{"quantity": "the boundary's energy, in J/m²", "methods_and_checks": ["DFT at 0 K in the DFT code, on the lowest form that a search with potentials found, but for any that was set aside. r²SCAN relaxed it, and PBEsol and RPBE are single points, scaled to their own bulk volumes. The parted faces keep the boundary's repeat, with no larger reconstruction, and may keep part of the boundary. This sort missed its lab check, of clean boundaries in metals. The median of three of our higher-energy boundaries stood for a polycrystal. The energies were measured hot, and ours are at 0 K. Works of separation are unchecked."], "members": [{"member": "21.8°, Σ21 (111) twist boundary", "r²SCAN": 0.207, "PBEsol": 0.254, "RPBE": 0.168}, {"member": "38.2°, Σ7 (111) twist boundary", "r²SCAN": 0.211, "PBEsol": 0.256, "RPBE": 0.172}, {"member": "60.0°, Σ3 (111)[1-10] symmetric tilt boundary", "r²SCAN": 0.007, "PBEsol": 0.009, "RPBE": 0.005}], "agreement": {"margin": 0.02, "all methods": {"on_each_member's_sign": {"agree": 2, "disagree": 0, "too_close_to_tell": 1}, "on_each_pair's_order": {"agree": 2, "disagree": 0, "too_close_to_tell": 1}}, "PBEsol against r²SCAN": {"on_each_member's_sign": {"agree": 2, "disagree": 0, "too_close_to_tell": 1}, "on_each_pair's_order": {"agree": 2, "disagree": 0, "too_close_to_tell": 1}, "mean_difference": 0.0313, "mean_absolute_difference_as_percent_of_the_mean_size": 22.1, "mean_absolute_difference_in_changes_between_members_as_percent_of_their_mean_size": 22.1}, "RPBE against r²SCAN": {"on_each_member's_sign": {"agree": 2, "disagree": 0, "too_close_to_tell": 1}, "on_each_pair's_order": {"agree": 2, "disagree": 0, "too_close_to_tell": 1}, "mean_difference": -0.0267, "mean_absolute_difference_as_percent_of_the_mean_size": 18.8, "mean_absolute_difference_in_changes_between_members_as_percent_of_their_mean_size": 18.1}}}, {"quantity": "the work of separation, in J/m²", "methods_and_checks": ["DFT at 0 K in the DFT code, on the lowest form that a search with potentials found, but for any that was set aside. r²SCAN relaxed it, and PBEsol and RPBE are single points, scaled to their own bulk volumes. The parted faces keep the boundary's repeat, with no larger reconstruction, and may keep part of the boundary. This sort missed its lab check, of clean boundaries in metals. The median of three of our higher-energy boundaries stood for a polycrystal. The energies were measured hot, and ours are at 0 K. Works of separation are unchecked."], "members": [{"member": "21.8°, Σ21 (111) twist boundary", "r²SCAN": 1.64, "PBEsol": 1.78, "RPBE": 0.95}, {"member": "38.2°, Σ7 (111) twist boundary", "r²SCAN": 1.63, "PBEsol": 1.78, "RPBE": 0.94}, {"member": "60.0°, Σ3 (111)[1-10] symmetric tilt boundary", "r²SCAN": 1.84, "PBEsol": 2.03, "RPBE": 1.11}], "agreement": {"margin": 0.04, "all methods": {"on_each_member's_sign": {"agree": 3, "disagree": 0}, "on_each_pair's_order": {"agree": 2, "disagree": 0, "too_close_to_tell": 1}}, "PBEsol against r²SCAN": {"on_each_member's_sign": {"agree": 3, "disagree": 0}, "on_each_pair's_order": {"agree": 2, "disagree": 0, "too_close_to_tell": 1}, "mean_difference": 0.16, "mean_absolute_difference_as_percent_of_the_mean_size": 9.4, "mean_absolute_difference_in_changes_between_members_as_percent_of_their_mean_size": 23.8}, "RPBE against r²SCAN": {"on_each_member's_sign": {"agree": 3, "disagree": 0}, "on_each_pair's_order": {"agree": 2, "disagree": 0, "too_close_to_tell": 1}, "mean_difference": -0.703, "mean_absolute_difference_as_percent_of_the_mean_size": 41.3, "mean_absolute_difference_in_changes_between_members_as_percent_of_their_mean_size": 19.0}}}, {"quantity": "the excess volume, in Å³/Å²", "methods_and_checks": ["DFT at 0 K in the DFT code, on the lowest form that a search with potentials found, but for any that was set aside. r²SCAN relaxed it, and PBEsol and RPBE are single points, scaled to their own bulk volumes. The parted faces keep the boundary's repeat, with no larger reconstruction, and may keep part of the boundary. This sort missed its lab check, of clean boundaries in metals. The median of three of our higher-energy boundaries stood for a polycrystal. The energies were measured hot, and ours are at 0 K. Works of separation are unchecked."], "members": [{"member": "21.8°, Σ21 (111) twist boundary", "r²SCAN": 0.16}, {"member": "38.2°, Σ7 (111) twist boundary", "r²SCAN": 0.15}, {"member": "60.0°, Σ3 (111)[1-10] symmetric tilt boundary", "r²SCAN": 0.01}]}]}